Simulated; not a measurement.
{"formula": "EuCdBi2", "space_group": "I4/mmm", "property": "Bader charges", "method": {"name": "r²SCAN+rVV10, with Bader's analysis of the density", "program": "our DFT code", "known_error": "In our tests on over 100 crystals, our DFT code's and VASP's mean charges of an element differed by 0.01 e in the median, and by about 0.3 e at most, in perchlorates, where our DFT code's match a calculation with all the electrons."}, "notes": ["Sites are numbered by element in the order of the structure's list, and are given only where an element's atoms differ by 0.05 e or more.", "A Bader charge is not an oxidation state: in a salt it's usually smaller, and in an alloy it also counts how the atoms share the space.", "Our own script averages the atoms' charges, and gives any maximum of the density on a bond between two like atoms of a non-metal or metalloid to those atoms.", "Electrons between the atoms, as in an electride, count as an atom's unless the density has a maximum there.", "The values leave out spin–orbit coupling.", "The remaining notes are on the crystal's structure and ground state.", "r²SCAN can make the volume of a compound of divalent Eu 5% too small."], "caution": "The crystal's structure or ground state is in some doubt; see the notes after the results.", "structure": {"cell": {"a": 4.61, "c": 21.955}, "sites": [["Eu", "4e", 0, 0, 0.1155], ["Cd", "4d", 0, 0.5, 0.25], ["Bi", "4c", 0, 0.5, 0], ["Bi", "4e", 0, 0, 0.3417]], "relaxed_in": "r²SCAN+rVV10", "starting_structure": "a calculated one, made by putting other elements into a structure from the Materials Project or the Crystallography Open Database and relaxing it with the learned potential PET-OMat"}, "values": {"mean_charges_e": {"Eu": 1.28, "Cd": 0.07, "Bi": -0.68}, "charges_of_unlike_sites_e": {"Bi1": -0.58, "Bi2": -0.77}, "mean_basin_volumes_Å3": {"Eu": 21.7, "Cd": 23.5, "Bi": 35.7}}, "ground_state": {"method": "r²SCAN+rVV10", "program": "our DFT code", "energy_above_hull_meV_per_atom": 0, "magnetic_order": "antiferromagnetic"}, "notes_on_the_results": {"notes": ["The remaining notes are on the crystal's structure and ground state.", "r²SCAN puts europium's filled 4f states too high, which often closes a gap. In that functional the crystal's electrons nearly fill whole bands, so the real one may well be a semiconductor.", "r²SCAN+rVV10 can choose the wrong magnetic order in a metal."]}, "run_times": {"this_property": ["Our DFT code, r²SCAN+rVV10 single point with Bader charges (16 atoms, 256 k-points, spin-polarised): 63 s on 16 vCPUs (Intel Xeon)."]}}